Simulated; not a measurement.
{"material": "A free film of cubic (fluorite, Fm-3m) CeO2 with (110) faces, 8 layers of cations thick, at its crystal's own lattice, with 2 × (O replaced by 2 F) on each face of the cell", "series": ["A free film of cubic (fluorite, Fm-3m) CeO2 with (110) faces, 8 layers of cations thick, at its crystal's own lattice, with both faces ended alike. What changes is the ending.", "A free film of cubic (fluorite, Fm-3m) CeO2 with (110) faces, 8 layers of cations thick, at its crystal's own lattice, with n × (O replaced by 2 F) on each face of the cell. What changes is the number n."], "method": "Plane-wave PAW DFT in VASP 6.6.1, with static nuclei and a 600 eV cutoff, on a neutral periodic film of Ce16O28F8 with 14 Å of vacuum and a dipole correction. It was cut from the crystal's r²SCAN+rVV10 structure (indexed on a cell of 5.427, 5.427 and 5.427 Å at 90.0°, 90.0° and 90.0°), with a face of 5.427 × 7.675 Å at 90.0°. Energies are on a 2×1 k-mesh that is shifted off Γ. Levels are on a 2×2 one with Γ, which can miss a band's edge, and so are HSE06's energies, as differences from r²SCAN+rVV10's. One-shot HSE06 is HSE06's energy and levels on r²SCAN+rVV10's orbitals, without self-consistency. There is no vibrational energy, substrate or electrode. The learned potential PET-MAD, with an electrostatic term of ours, relaxed 692 arrangements of a face on 2 cuts of the crystal, with the inside held, and then 58 whole films. With its steps, r²SCAN+rVV10 relaxed 5 structures, and this is the lowest that keeps the phase. The others ended +0.01, +0.01, +0.02 and +0.18 eV from it. No larger cell was searched, and no other phase unless the film fell into it. Every atom was free, with no symmetry. The other functionals' values are single points on that structure and on its crystal's. By our own marks, a film keeps its phase if at most a twentieth of its middle layers' bonds break, as few are new, and as vectors they lie within 0.35 Å of the crystal's on average. A bond that moves by over 1.2 Å counts as broken.", "known_errors": ["We have no measured energy for this sort of ending.", "The crystals' ionisation energies in HSE06, one-shot or self-consistent, against 9 from photoemission on oxides and GaN: 7% off on average (our mark is 10%), and 3 are too large in size; the changes between them are 71% off (mark 50%), and 24 of 27 go the right way. This missed our marks.", "A search with twice the effort, from another seed, found a lower form, by over 0.02 J/m², in 3 of 34 films with an ending or moved ions that keep their phase. The largest gain was 0.09 J/m², or 8% of their mean surface energy.", "The records give the forms so found, but a film with no such start may have missed as much.", "In PBEsol, Quantum ESPRESSO's energies for each area differ from VASP's by 1.1% on average, in 82 of our bare films.", "On average over the 20 of our bare CeO2 films that had both, one-shot HSE06 differs from self-consistent HSE06 by 1.1% in the energy for each area, -0.05 eV (-0.7%) in the ionisation energy and +1.02 eV (+32.1%) in the gap."], "thickness_at_the_crystal's_density_nm": 1.53, "r²SCAN+rVV10_phase": "Of the 96 bonds that its middle has as cut, it has broken 0, and it has made 0 new. As vectors they lie 0.04 Å from the crystal's. The coordination there is 8.0. So it keeps its phase.", "energies": {"about": "The film's energy over that of its crystal and the gases, for the area of its two faces, so it's their mean. The cell takes up 8 HF and gives off 4 H2O, as free molecules at 0 K.", "surface_energy_J_per_m2": {"r²SCAN+rVV10": -0.132, "r²SCAN": -0.328, "PBEsol": -0.246, "LDA": -0.181, "one-shot HSE06": -0.391}, "the_compound's_usual_phase": "cubic (fluorite, Fm-3m)", "the_film's_energy_over_that_phase's_crystal_and_the_gases_meV_per_cation": {"r²SCAN+rVV10": -42.9, "r²SCAN": -106.6, "PBEsol": -80.1, "LDA": -58.9, "one-shot HSE06": -127.2}, "coverage": "4.80 × (O replaced by 2 F) per nm²", "energy_of_the_change_from_the_bare_film_eV": {"for": "each (O replaced by 2 F)", "r²SCAN+rVV10": -2.036, "r²SCAN": -2.008, "PBEsol": -1.821, "LDA": -1.979, "one-shot HSE06": -2.02, "methods_agree_on_the_sign": "yes"}}, "r²SCAN+rVV10_stress": {"about": "The film's stress beyond its crystal's, as the mean of its two faces. It's positive where a face would shrink, and x is along the cell's first axis.", "surface_stress_N_per_m": {"xx": -0.86, "yy": -0.01, "xy": 0.01}}, "levels_eV": {"the_top's_vacuum_over_the_bottom's": {"r²SCAN+rVV10": 0.0, "r²SCAN": 0.0, "PBEsol": 0.0, "LDA": 0.0}, "about_the_edges": "Against the vacuum beside each face. The film's own edges are its last filled and first empty levels, wherever in the film they lie. The crystal's edges are those of the bulk, placed by the mean potential at the middle layers' cations, so they leave out surface states and confinement.", "the_film's_own_edges": {"r²SCAN+rVV10": {"top": {"ionisation_energy": 9.35, "electron_affinity": 7.26}, "bottom": {"ionisation_energy": 9.35, "electron_affinity": 7.25}, "gap": 2.1}, "one-shot HSE06": {"top": {"ionisation_energy": 9.89, "electron_affinity": 5.52}, "bottom": {"ionisation_energy": 9.89, "electron_affinity": 5.52}, "gap": 4.37}}, "the_crystal's_edges": {"r²SCAN+rVV10": {"top": {"ionisation_energy": 9.45, "electron_affinity": 7.27}, "bottom": {"ionisation_energy": 9.45, "electron_affinity": 7.26}, "gap": 2.18}, "one-shot HSE06": {"top": {"ionisation_energy": 9.98, "electron_affinity": 5.54}, "bottom": {"ionisation_energy": 9.98, "electron_affinity": 5.54}, "gap": 4.44}}, "change_in_the_crystal's_ionisation_energy_from_the_bare_film_as_the_faces'_mean": {"r²SCAN+rVV10": 3.94, "one-shot HSE06": 3.94, "methods_agree_on_the_sign": "yes"}, "a_triplet's_energy_over_this_state_in_r²SCAN+rVV10": "about 2.3. "}, "r²SCAN+rVV10_structure": {"about": "Coordinations are Hoppe's effective ones, with their weighted bond lengths. An anion's charge is Bader's, with its hydrogens'. A face's anions are those down to 1.2 Å under its outer layer of cations.", "space_group_within_0.05_A": "P-1", "its_cut_leaves_two_like_faces": true, "the_crystal": {"coordination": 8.0, "bond_A": 2.35, "bader_charge_e": 2.38, "anions": ["8 O on 4 cations at 2.35 Å, -1.19 e"]}, "layers_of_cations_from_the_top": {"coordination": [6.0, 7.9, 8.0, 8.0, 8.0, 8.0, 7.9, 6.0], "bond_A": [2.236, 2.337, 2.351, 2.35, 2.35, 2.351, 2.337, 2.236], "bader_charge_e": [2.46, 2.4, 2.38, 2.38, 2.38, 2.38, 2.4, 2.46]}, "spacings_between_them_A": [1.937, 1.907, 1.926, 1.913, 1.926, 1.906, 1.937], "their_changes_from_the_crystal's_percent": [0.9, -0.6, 0.4, -0.3, 0.4, -0.6, 1.0], "each_face's_anions_and_any_foreign_ones_inside": {"top": ["2 F on 1 cation at 2.02 Å, -0.61 e", "2 F on 3 cations at 2.43 Å, -0.76 e", "2 O on 3 cations at 2.23 Å, -1.11 e"], "bottom": ["2 F on 1 cation at 2.02 Å, -0.61 e", "2 F on 3 cations at 2.43 Å, -0.76 e", "2 O on 3 cations at 2.23 Å, -1.11 e"]}, "cell_A": [[5.427, 0.0, 0.0], [0.0, 7.675, 0.0], [0.0, 0.0, 31.5]], "fractional_positions": {"F": "0.5037 0.7640 0.7773; 0.5015 0.2464 0.7773; 0.2546 0.0046 0.7130; 0.7470 0.0047 0.7129; 0.7548 0.7543 0.2871; 0.2473 0.7550 0.2870; 0.0043 0.5138 0.2228; 0.9938 0.9963 0.2227", "Ce": "0.5009 0.7381 0.7135; 0.5009 0.2710 0.7135; 0.0009 0.5046 0.6538; 0.0009 0.0047 0.6502; 0.5010 0.7536 0.5916; 0.5009 0.2555 0.5914; 0.0010 0.5040 0.5308; 0.0010 0.0051 0.5300; 0.5011 0.7540 0.4701; 0.5010 0.2551 0.4692; 0.0011 0.5036 0.4086; 0.0011 0.0055 0.4084; 0.5012 0.7545 0.3498; 0.5011 0.2546 0.3462; 0.0013 0.4882 0.2865; 0.0010 0.0211 0.2865", "O": "0.2612 0.5046 0.7100; 0.7404 0.5046 0.7099; 0.7524 0.7607 0.6523; 0.2493 0.7608 0.6523; 0.2494 0.2484 0.6522; 0.7525 0.2485 0.6522; 0.2520 0.5046 0.5918; 0.7500 0.5046 0.5918; 0.7518 0.0046 0.5908; 0.2501 0.0045 0.5908; 0.7510 0.7539 0.5305; 0.2510 0.7539 0.5305; 0.2511 0.2552 0.5305; 0.7509 0.2552 0.5304; 0.2510 0.5039 0.4696; 0.7511 0.5039 0.4696; 0.2511 0.0052 0.4695; 0.7510 0.0052 0.4695; 0.7503 0.7546 0.4092; 0.2520 0.7545 0.4092; 0.7522 0.2545 0.4082; 0.2501 0.2546 0.4082; 0.7496 0.5108 0.3478; 0.2527 0.9984 0.3478; 0.2527 0.5107 0.3477; 0.7497 0.9984 0.3477; 0.7616 0.2549 0.2901; 0.2408 0.2544 0.2900"}}, "run_times": ["a crystal's r²SCAN+rVV10 relaxation in VASP, with steps from PET-MAD (12 atoms): 352 s on 16 vCPUs (AMD EPYC).", "a search of the faces with the learned potential PET-MAD, 6 runs (48 to 52 atoms): 142 to 341 s each on 16 vCPUs (AMD EPYC, Intel Xeon).", "a film's r²SCAN+rVV10 relaxation in VASP, with steps from PET-MAD, 9 runs (48 to 52 atoms): 707 to 2,374 s each on 16 vCPUs (AMD EPYC, Intel Xeon).", "relaxations with the learned potential PET-MAD, 3 runs (48 to 52 atoms): 29 to 60 s each on 8 vCPUs (AMD EPYC, Intel Xeon).", "a film's single points in VASP, in r²SCAN+rVV10, r²SCAN, PBEsol and the LDA, with Bader's charges by critic2, 2 runs (48 to 52 atoms): 1,208 to 1,486 s each on 16 vCPUs (AMD EPYC).", "a film's r²SCAN+rVV10 single point in VASP, as a triplet (52 atoms): 2,440 s on 16 vCPUs (AMD EPYC).", "a film's one-shot HSE06 single point in VASP, after one in r²SCAN+rVV10, 2 runs (48 to 52 atoms): 987 to 1,576 s each on 16 vCPUs (AMD EPYC).", "a crystal's single points in VASP, in r²SCAN+rVV10, r²SCAN, PBEsol and the LDA, with Bader's charges by critic2 (12 atoms): 156 s on 8 vCPUs (AMD EPYC).", "a crystal's one-shot HSE06 single point in VASP, after one in r²SCAN+rVV10, 2 runs (12 atoms): 147 to 158 s each on 8 vCPUs (AMD EPYC).", "a crystal's single points in VASP, in r²SCAN+rVV10, r²SCAN, PBEsol and the LDA, with Bader's charges by critic2 (12 atoms): 230 s on 16 vCPUs (AMD EPYC).", "a film's HSE06 single point in VASP, after one in r²SCAN+rVV10 (48 atoms): 6,214 s on 32 vCPUs (Intel Xeon).", "a crystal's HSE06 single point in VASP, after one in r²SCAN+rVV10 (12 atoms): 1,293 s on 16 vCPUs (AMD EPYC).", "a molecule's r²SCAN+rVV10 relaxation in VASP, and its single points in the other functionals, 2 runs (2 to 3 atoms): 457 to 496 s each on 16 vCPUs (AMD EPYC)."]}